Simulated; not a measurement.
{"formula": "Mg7Sb", "space_group": "Fm-3m", "property": "plasma frequency and Fermi velocity", "method": {"name": "r²SCAN", "program": "The DFT code and BoltzTraP2 26.3.1", "known_error": "In our tests on 28 metals, its plasma frequencies missed the measured ones by 13% in the median and were mostly too high, most of all in the magnets Fe and FeSn, at 1.7 and 2.6 times the measured."}, "notes": ["BoltzTraP2 interpolated the bands from 286 irreducible k-points. The sums over the Fermi surface are at 300 K, without spin–orbit coupling. The plasma frequency is Drude's, unscreened. All electrons are taken to have one mean free path λ, which isn't calculated. Correlations that make electrons heavier are left out."], "caution": "The crystal's structure or ground state is in some doubt; see the notes after the results.", "structure": {"cell": {"a": 8.982}, "sites": [["Mg", "4a", 0, 0, 0], ["Mg", "24d", 0, 0.25, 0.25], ["Sb", "4b", 0.5, 0.5, 0.5]], "relaxed_in": "r²SCAN", "starting_structure": "a calculated one from the Alexandria database"}, "values": {"plasma_frequency_eV": 5.56, "rms_fermi_velocity_1e5_m_per_s": 8.71, "resistivity_times_mean_free_path_1e-16_ohm_m2": 14.4}, "ground_state": {"method": "r²SCAN", "program": "dft", "energy_above_hull_meV_per_atom": 81, "magnetic_order": "none"}, "notes_on_the_results": {"notes": ["On their own k-mesh, these sums have 0.35 states per eV and atom at the Fermi level.", "The remaining notes are on the crystal's structure and ground state.", "Learned potentials relaxed some other structures of this formula and put them higher, and DFT didn't calculate them, so one may still be lower."]}, "run_times": {"this_property": ["r²SCAN single point with band energies, 3 runs (8 atoms, 6×6×6 k-mesh): from 7 s (bands at 22 k-points) to 14 s (bands at 120 k-points) on 4 vCPUs (AMD EPYC), summing to 30 s.", "r²SCAN single point with band energies, 4 runs (8 atoms, 6×6×6 k-mesh): from 5 s (bands at 286 k-points) to 10 s (bands at 320 k-points) on 16 vCPUs (AMD EPYC), summing to 33 s.", "BoltzTraP2, band interpolation and Boltzmann transport, 4 runs (8 atoms, 7 bands): from 9 s (22 irreducible k-points) to 12 s (286 irreducible k-points) on 4 vCPUs (AMD EPYC), summing to 41 s.", "Together these used 14 vCPU-minutes."]}}